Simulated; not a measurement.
{"formula": "K4Cr3Cl10", "space_group": "I4/mmm", "property": "electric field gradients and quadrupole couplings", "method": {"name": "r²SCAN+U+rVV10 (U = 1 eV on Cr)", "program": "dft", "known_error": "In our tests on 74 crystals, none a known magnet or with a U, 83 quadrupole couplings lay typically 10% from the measured ones, but small ones can be far off, and in four salts with nearly degenerate d orbitals Fe's Mössbauer splittings were mostly 1.6 to 3 times too large."}, "notes": ["The gradients are for atoms at rest. Vzz is the tensor's principal value of largest size. A coupling is the size of eQVzz/h, for the isotope's tabulated quadrupole moment Q (Stone, IAEA, INDC(NDS)-0833, 2021). A site's number counts its element's sites in the structure's order.", "The gradients are those of the magnetic state, whose order, uneven filling of the orbitals or slight distortion can give a site a gradient or an asymmetry that the structure's symmetry forbids. Where it makes a site's atoms differ, the largest is given. An NQR line leaves out the hyperfine field of that order, which would split it.", "The remaining notes are on the crystal's structure and ground state.", "r²SCAN+U+rVV10 can choose the wrong magnetic order, or give one to a crystal that really has none."], "caution": "The crystal's structure or ground state is in some doubt; see the notes after the results.", "structure": {"cell": {"a": 4.923, "c": 34.893}, "sites": [["K", "4e", 0, 0, 0.2997], ["K", "4e", 0, 0, 0.431], ["Cr", "2a", 0, 0, 0], ["Cr", "4e", 0, 0, 0.142], ["Cl", "4c", 0, 0.5, 0], ["Cl", "4e", 0, 0, 0.0725], ["Cl", "4e", 0, 0, 0.2117], ["Cl", "8g", 0, 0.5, 0.1402]], "relaxed_in": "r²SCAN+U+rVV10 (U = 1 eV on Cr)", "starting_structure": "a calculated one from the Alexandria database"}, "values": {"sites": {"K1": {"Vzz_1e21_V_per_m2": -0.78, "asymmetry": 0.0, "isotope": "39K", "quadrupole_coupling_size_MHz": 1.13, "highest_NQR_line_MHz": 0.567}, "K2": {"Vzz_1e21_V_per_m2": 0.11, "asymmetry": 0.0, "isotope": "39K", "quadrupole_coupling_size_MHz": 0.154, "highest_NQR_line_MHz": 0.077}, "Cr1": {"Vzz_1e21_V_per_m2": -3.32, "asymmetry": 0.0, "isotope": "53Cr", "quadrupole_coupling_size_MHz": 12.1, "highest_NQR_line_MHz": 6.03}, "Cr2": {"Vzz_1e21_V_per_m2": 3.56, "asymmetry": 0.0, "isotope": "53Cr", "quadrupole_coupling_size_MHz": 12.9, "highest_NQR_line_MHz": 6.46}, "Cl1": {"Vzz_1e21_V_per_m2": 11.5, "asymmetry": 0.01, "Vzz_axis": "at right angles to c (towards a neighbouring Cr)", "isotope": "35Cl", "quadrupole_coupling_size_MHz": 22.8, "highest_NQR_line_MHz": 11.4}, "Cl2": {"Vzz_1e21_V_per_m2": 12.0, "asymmetry": 0.0, "Vzz_axis": "along c (towards a neighbouring Cr)", "isotope": "35Cl", "quadrupole_coupling_size_MHz": 23.8, "highest_NQR_line_MHz": 11.9}, "Cl3": {"Vzz_1e21_V_per_m2": 7.15, "asymmetry": 0.0, "Vzz_axis": "along c (towards a neighbouring Cr)", "isotope": "35Cl", "quadrupole_coupling_size_MHz": 14.1, "highest_NQR_line_MHz": 7.06}, "Cl4": {"Vzz_1e21_V_per_m2": 11.5, "asymmetry": 0.09, "Vzz_axis": "at right angles to c (towards a neighbouring Cr)", "isotope": "35Cl", "quadrupole_coupling_size_MHz": 22.6, "highest_NQR_line_MHz": 11.3}}}, "ground_state": {"method": "r²SCAN+U+rVV10", "program": "dft", "energy_above_hull_meV_per_atom": 25, "magnetic_order": "ferromagnetic", "kind_of_order_is_decided_in_this_method": false}, "notes_on_the_results": {"notes": ["By Löwdin's projections, Cl1's p orbital along the axis of Vzz holds 1.75 electrons, and the two across it 1.94 each on average; Cl2's p orbital along the axis of Vzz holds 1.74 electrons, and the two across it 1.94 each on average; Cl4's p orbital along the axis of Vzz holds 1.75 electrons, and the two across it 1.94 each on average. These counts move charge from anions to cations, so they compare only between sites with like neighbours, and to about 0.03 electron. In our tests such counts followed large changes of a gradient, but not always those of about 10%.", "At K1, K2, Cr1 and Cr2, a coarser mesh of k-points may change the gradient by up to a quarter, or by 0.04 × 10²¹ V/m² where it is small.", "The remaining notes are on the crystal's structure and ground state.", "The magnetic order is undecided, since the lowest states are too close to rank with confidence.", "The Cr ions lie on a symmetry axis and, by a rough count from the net moment, may have their d level partly filled, and no run started from a Jahn–Teller distortion that alternates from ion to ion. So r²SCAN+U+rVV10 could have missed a gap that needs such a distortion, or an order of the orbitals or charges.", "The electrons with a U may settle in several states, and this is the lowest that a search found in this cell.", "The crystal comes out as a metal with its U, which suits insulators: a U favours moments, and an order of charges or orbitals that would open a gap can be missed."]}, "run_times": {"this_property": ["r²SCAN+U+rVV10 single point with electric field gradients, 2 runs (17 atoms, spin-polarised): 25 s (200 k-points) and 94 s (484 k-points) on 16 vCPUs.", "r²SCAN+U+rVV10 single point (17 atoms, 200 k-points, spin-polarised): 22 s on 16 vCPUs (AMD EPYC).", "Together these used 38 vCPU-minutes."]}}